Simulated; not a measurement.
{"material": "amorphous Si₅₆H₃₅O₉ at 1.844 g/cm³", "family": "covalent amorphous films", "design": {"base": "Si", "second": "H", "second_percent": 35, "third": "O", "third_percent": 9, "fourth": null, "fourth_percent": 0, "packing": 85}, "nominal_atomic_percent": {"H": 35.0, "O": 9.0, "Si": 56.0}, "method": "One cell of this glass, which learned potentials quenched from the melt and DFT then relaxed. One cell's values scatter about the glass's. Springs hindered gas molecules from forming while it was hot, and O from bonding to C or H. The density is an input. So fast a quench leaves far more dangling bonds than a real film has, and the composition may really crystallise or unmix. VASP then calculated the cells in r²SCAN+rVV10 at one k-point, without spin. A cell counts as relaxed if no force is over 0.15 eV/Å. A learned potential proposes how the ions follow a strain or a field, and directions in which it slides are pinned. That can leave one cell's modulus a fifth too high. The moduli are Voigt's averages, an upper bound. Neighbours are counted within 0.4 Å of the sum of their covalent radii but not across four-membered rings, and their means are over the atoms other than hydrogen. The mean bond length averages each kind of bond's median, and leaves out bonds to hydrogen. The formation energy is from the elements' crystals and molecules, whose runs had their own cutoff and k-meshes, with no correction. The electrons' responses are plain r²SCAN's. The spectrum is of independent electrons on a finer mesh, with the empty bands raised by HSE06's shift. The index is at 633 nm, from ε∞ in a finite field, with that spectrum's dispersion. A defect's absorption can pull a cell's index below √ε∞.", "check_against_measurements": {"summary": "Against measurements on deposited films, at their measured densities, this method's mean error, and its root-mean-square error in a change, were: Young's modulus 15% high and 31% (9 cases, and 4 with no value); index 31% high and 76% (10 cases, and 7 with no value); dielectric constant κ 4% low and 23% (13 cases, and 1 with no value). Over amorphous materials of all sorts, they were 1% high and 2% for 50 bond lengths, and 1% high and 13% for 53 coordination numbers. The index did no better than predicting no change. No formation energy or thermal conductivity was compared.", "properties": {"Young's modulus": {"bar": "missed, with an error in a change of 31%, against a bar of 22% and 143% for predicting no change", "least_change_taken_as_resolved": "37%"}, "dielectric constant κ": {"bar": "missed, with an error in a change of 23%, against a bar of 15% and 40% for predicting no change", "least_change_taken_as_resolved": "27%"}, "mean bond length": {"bar": "missed, with an error in a change of 2.7% among films, against a bar of 2% and 22% for predicting no change", "least_change_taken_as_resolved": "4%"}, "mean coordination number": {"bar": "missed, with an error in a change of 13% (15% among films), against a bar of 10% and 69% for predicting no change", "least_change_taken_as_resolved": "17%"}}, "failed": {"refractive index": "an error in a change of 76%, against a bar of 3.5% and 18% for predicting no change"}}, "atoms_in_the_cell": {"H": 46, "O": 12, "Si": 74}, "density_g_per_cm3": 1.844, "youngs_modulus_gpa": 39.922, "mean_coordination": 3.698, "mean_bond_length_angstrom": 2.226, "formation_energy_ev_per_atom": -0.211, "pressure_gpa": 0.901, "bulk_modulus_gpa": 28.931, "shear_modulus_gpa": 15.717, "failures": [], "structure_from_the_learned_potential": {"cubic_cell_side_angstrom": 12.778, "positions_angstrom": {"H": [[11.147, 5.503, 10.275], [9.745, 6.735, 6.677], [2.792, 7.291, 7.39], [8.149, 4.46, 2.741], [4.952, 10.557, 11.549], [5.276, 3.779, 6.648], [7.913, 7.864, 1.531], [10.186, 7.387, 11.525], [10.093, 9.476, 3.668], [12.128, 6.812, 12.77], [6.297, 4.669, 8.228], [1.334, 6.881, 5.827], [2.549, 6.23, 10.751], [7.061, 5.438, 5.916], [8.845, 10.713, 7.734], [5.412, 5.614, 2.525], [7.277, 8.062, 3.852], [12.257, 7.336, 9.199], [1.933, 10.926, 9.778], [11.805, 5.899, 2.513], [12.194, 10.58, 7.954], [4.491, 9.751, 1.253], [0.248, 7.925, 3.97], [8.664, 5.267, 10.198], [12.208, 8.568, 6.637], [1.569, 8.562, 10.161], [4.448, 7.418, 0.925], [10.2, 7.657, 1.157], [9.609, 1.241, 9.924], [2.002, 9.402, 7.94], [6.872, 7.542, 7.208], [3.688, 2.196, 8.367], [3.694, 7.334, 4.722], [2.775, 9.709, 12.05], [2.202, 0.636, 5.864], [8.294, 5.833, 8.073], [10.38, 10.098, 0.235], [4.778, 5.347, 4.94], [8.732, 11.135, 1.832], [6.188, 9.663, 7.001], [1.079, 12.262, 7.638], [8.846, 4.376, 4.803], [11.607, 4.208, 0.503], [12.254, 3.484, 10.606], [1.398, 6.797, 0.804], [5.003, 7.322, 8.056]], "O": [[3.935, 9.377, 9.562], [9.089, 10.394, 10.28], [1.932, 5.258, 2.758], [11.007, 10.625, 5.734], [6.564, 9.658, 9.835], [7.902, 8.195, 11.479], [6.626, 6.719, 9.683], [3.549, 5.483, 0.721], [5.292, 8.031, 11.454], [8.603, 8.227, 8.915], [6.849, 5.881, 12.199], [1.254, 4.31, 0.28]], "Si": [[9.452, 3.796, 2.443], [6.653, 7.146, 11.252], [1.228, 8.991, 3.623], [9.129, 1.465, 2.952], [9.206, 3.663, 7.637], [4.194, 1.593, 11.248], [4.803, 8.444, 1.897], [1.468, 10.599, 5.327], [5.325, 1.483, 3.624], [9.583, 2.843, 11.694], [7.035, 8.588, 2.479], [12.468, 1.082, 4.098], [10.808, 12.589, 3.035], [6.353, 0.627, 11.544], [5.144, 9.442, 10.626], [3.878, 6.407, 7.872], [7.738, 11.483, 4.758], [4.824, 4.724, 1.479], [11.813, 4.691, 5.482], [7.453, 2.393, 12.638], [7.019, 12.706, 9.374], [10.508, 5.543, 7.157], [12.304, 10.048, 6.572], [1.694, 0.009, 4.605], [4.626, 3.809, 10.682], [0.973, 2.632, 7.365], [0.062, 2.811, 2.646], [2.162, 10.78, 0.115], [1.301, 0.638, 8.546], [6.641, 2.171, 5.524], [0.995, 4.715, 8.494], [6.451, 1.598, 7.792], [3.683, 12.219, 1.21], [10.011, 10.764, 4.422], [11.851, 5.914, 9.036], [1.054, 5.484, 6.245], [0.605, 9.98, 1.632], [5.195, 12.397, 8.031], [12.458, 0.458, 10.195], [4.283, 4.785, 6.225], [10.019, 1.578, 6.954], [7.8, 4.155, 5.83], [3.916, 2.794, 2.315], [3.767, 12.387, 3.549], [7.579, 7.051, 8.392], [7.013, 1.278, 1.936], [2.315, 9.559, 9.371], [2.363, 3.665, 5.705], [2.97, 1.56, 0.501], [1.984, 5.495, 1.132], [10.163, 4.552, 0.343], [2.993, 5.264, 9.71], [3.516, 0.899, 9.084], [5.818, 10.897, 6.264], [0.188, 11.729, 11.921], [8.527, 0.903, 5.166], [6.06, 12.19, 0.845], [8.092, 9.14, 10.165], [6.319, 3.494, 9.139], [6.138, 4.375, 12.412], [2.054, 3.695, 3.398], [0.802, 2.699, 0.44], [11.927, 2.397, 5.956], [3.897, 10.475, 4.977], [12.347, 12.017, 1.365], [3.514, 8.479, 3.796], [7.368, 10.91, 2.406], [8.941, 11.478, 9.005], [10.433, 0.412, 8.986], [11.966, 2.319, 11.492], [11.821, 9.861, 12.685], [10.653, 6.824, 0.021], [8.539, 3.829, 9.85], [11.452, 4.637, 3.229]]}}, "structure_relaxed_by_dft": {"cubic_cell_side_angstrom": 12.778, "positions_angstrom": {"H": [[11.139, 5.521, 10.27], [9.74, 6.726, 6.674], [2.748, 7.306, 7.468], [8.159, 4.442, 2.678], [4.925, 10.611, 11.497], [5.286, 3.84, 6.719], [7.945, 7.827, 1.639], [10.164, 7.358, 11.487], [10.166, 9.463, 3.705], [12.127, 6.805, 12.737], [6.251, 4.714, 8.267], [1.448, 6.792, 5.741], [2.481, 6.223, 10.805], [7.06, 5.464, 5.929], [8.848, 10.7, 7.718], [5.423, 5.601, 2.56], [7.194, 8.095, 3.928], [12.277, 7.358, 9.197], [1.974, 10.941, 9.768], [11.849, 5.851, 2.463], [12.199, 10.558, 7.98], [4.517, 9.732, 1.182], [0.28, 7.892, 3.965], [8.658, 5.281, 10.205], [12.165, 8.578, 6.599], [1.574, 8.568, 10.089], [4.492, 7.38, 0.894], [10.174, 7.643, 1.135], [9.603, 1.267, 9.912], [2.03, 9.465, 7.879], [6.825, 7.587, 7.248], [3.619, 2.244, 8.388], [3.721, 7.303, 4.66], [2.782, 9.704, 12.047], [2.218, 0.618, 5.872], [8.248, 5.834, 8.06], [10.399, 10.26, 0.391], [4.712, 5.379, 4.992], [8.771, 11.07, 1.817], [6.27, 9.709, 7.021], [1.026, 12.257, 7.619], [8.833, 4.366, 4.783], [11.65, 4.208, 0.476], [12.225, 3.516, 10.611], [1.361, 6.77, 0.868], [4.995, 7.302, 8.072]], "O": [[3.958, 9.361, 9.518], [9.108, 10.395, 10.271], [1.932, 5.204, 2.798], [11.03, 10.718, 5.747], [6.587, 9.675, 9.834], [7.906, 8.208, 11.497], [6.617, 6.73, 9.711], [3.549, 5.497, 0.765], [5.292, 8.078, 11.465], [8.61, 8.206, 8.937], [6.818, 5.899, 12.219], [1.289, 4.277, 0.3]], "Si": [[9.474, 3.785, 2.417], [6.641, 7.174, 11.275], [1.229, 8.991, 3.631], [9.15, 1.459, 2.928], [9.2, 3.674, 7.63], [4.183, 1.565, 11.226], [4.814, 8.435, 1.853], [1.49, 10.581, 5.353], [5.336, 1.47, 3.629], [9.582, 2.858, 11.661], [7.026, 8.583, 2.528], [12.468, 1.053, 4.104], [10.808, 12.575, 3.009], [6.364, 0.629, 11.515], [5.151, 9.474, 10.602], [3.841, 6.408, 7.921], [7.755, 11.507, 4.731], [4.824, 4.724, 1.507], [11.815, 4.7, 5.47], [7.45, 2.408, 12.611], [7.036, 12.732, 9.329], [10.515, 5.544, 7.152], [12.298, 10.062, 6.579], [1.704, 12.77, 4.607], [4.591, 3.807, 10.704], [0.958, 2.616, 7.369], [0.061, 2.775, 2.654], [2.156, 10.766, 0.112], [1.267, 0.621, 8.54], [6.629, 2.187, 5.534], [0.992, 4.725, 8.467], [6.399, 1.626, 7.803], [3.682, 12.197, 1.216], [10.04, 10.77, 4.424], [11.856, 5.936, 9.037], [1.091, 5.429, 6.201], [0.611, 9.979, 1.636], [5.171, 12.405, 8.013], [12.431, 0.438, 10.193], [4.242, 4.777, 6.271], [10.01, 1.583, 6.946], [7.793, 4.176, 5.828], [3.924, 2.769, 2.309], [3.783, 12.366, 3.561], [7.559, 7.058, 8.407], [7.016, 1.286, 1.922], [2.341, 9.575, 9.322], [2.383, 3.573, 5.71], [2.974, 1.533, 0.492], [1.98, 5.477, 1.173], [10.201, 4.54, 0.323], [2.949, 5.268, 9.759], [3.492, 0.899, 9.043], [5.848, 10.904, 6.24], [0.172, 11.71, 11.928], [8.523, 0.939, 5.146], [6.065, 12.194, 0.835], [8.108, 9.14, 10.174], [6.283, 3.526, 9.159], [6.119, 4.391, 12.421], [2.065, 3.632, 3.413], [0.807, 2.673, 0.447], [11.925, 2.397, 5.946], [3.913, 10.444, 4.975], [12.41, 12.05, 1.392], [3.519, 8.467, 3.757], [7.392, 10.901, 2.381], [8.941, 11.466, 8.991], [10.418, 0.413, 8.977], [11.963, 2.322, 11.478], [11.779, 9.852, 12.72], [10.647, 6.821, 12.771], [8.506, 3.847, 9.834], [11.469, 4.62, 3.217]]}}, "run_times": ["melt and quenches on learned NEPs in LAMMPS, and an anneal on PET-MAD-S 1.6, 6 runs (130 to 132 atoms): 7,752 to 8,221 s each on 4 vCPUs (AMD EPYC).", "r²SCAN+rVV10 relaxation in VASP, 6 runs (130 to 132 atoms): 588 to 2,159 s each on 16 vCPUs (AMD EPYC, Intel Xeon).", "r²SCAN response to a field in VASP, 4 runs (131 to 132 atoms): 1,903 to 2,511 s each on 16 vCPUs (AMD EPYC, Intel Xeon).", "r²SCAN+rVV10 force constants in VASP, 4 runs (131 to 132 atoms): 1,107 to 1,960 s each on 16 vCPUs (AMD EPYC, Intel Xeon).", "r²SCAN+rVV10 elastic constants in VASP, 6 runs (130 to 132 atoms): 1,657 to 2,328 s each on 16 vCPUs (AMD EPYC, Intel Xeon).", "HSE06 levels in VASP, 4 runs (131 to 132 atoms): 111 to 185 s each on 16 vCPUs (AMD EPYC, Intel Xeon).", "r²SCAN optical spectrum in VASP, 4 runs (131 to 132 atoms): 762 to 970 s each on 16 vCPUs (AMD EPYC, Intel Xeon).", "r²SCAN response to a field in VASP (again, by damped steps, as the Born charges had missed their sum rule), 2 runs (131 to 132 atoms): 11,233 to 11,572 s each on 16 vCPUs (AMD EPYC)."]}